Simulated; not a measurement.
{"formula": "ZnInGaO4", "space_group": "Cmcm", "property": "pair of antisites", "of": {"defect": "Ga and Zn on each other's sites", "charge": 0}, "method": {"name": "r²SCAN supercell, relaxed in a fixed cell", "program": "dft", "known_error": "It wasn't checked against measurement; in our tests larger cells changed it by up to 0.52 eV, and may change it by more where the two atoms aren't neighbours or leave their sites."}, "notes": ["Two nearby atoms of unlike elements, from among Ga, In and Zn, were exchanged in a supercell of 112 atoms that repeats every 11.6 Å, and all atoms were relaxed in the fixed cell.", "Only the neutral defect was calculated, though in a crystal with a gap a charged one may cost less.", "The remaining notes are on the crystal's structure and ground state.", "The gap of an oxide of Zn, Cd, In or tetravalent Sn in r²SCAN is often half the real one."], "caution": "The crystal's structure or ground state is in some doubt; see the notes after the results.", "values": {"energy_to_exchange_two_nearby_atoms_eV": 0.51}, "structure": {"cell": {"a": 5.797, "b": 8.96, "c": 6.419}, "sites": [["Zn", "4c", 0, 0.3383, 0.25], ["In", "4a", 0, 0, 0], ["Ga", "4c", 0, 0.6536, 0.25], ["O", "8f", 0, 0.2367, 0.5119], ["O", "8g", 0.2389, 0.5086, 0.25]], "relaxed_in": "r²SCAN", "starting_structure": "a calculated one from the Alexandria database"}, "ground_state": {"method": "r²SCAN", "program": "dft", "energy_above_hull_meV_per_atom": 62, "magnetic_order": "none"}, "notes_on_the_results": {"notes": ["The cheapest pair is Ga–Zn (2.83 Å), whose exchange takes 0.51 eV.", "The mean distance to the atoms that were nearest to each site goes from 1.86 to 1.97 Å with Zn on Ga's site (4 O, which end at 1.87 to 2.07 Å) and from 1.99 to 1.87 Å with Ga on Zn's site (4 O).", "The crystal's gap in r²SCAN is 1.59 eV, and the swap leaves no level deep in it, and no free electrons or holes. Its filled levels lie up to about 0.2 eV above the valence band.", "A learned potential (PET-OMat) gave DFT its first guesses, and found no other low minimum by pushing the atoms around this pair, leaving aside any in which it goes back. Also relaxed: Ga–Zn (3.21 Å), 0.06 eV higher; Ga–In (3.49 Å), 0.61 eV higher; In–Zn (3.43 Å), 0.63 eV higher; In–Zn (3.62 Å), 0.65 eV higher; Ga–In (3.59 Å), 0.69 eV higher.", "The remaining notes are on the crystal's structure and ground state.", "Another structure of this formula, one from the Materials Project in space group R3m, lies 40 meV per atom below the crystal."]}, "run_times": {"this_property": ["The learned potential PET-OMat, relaxations of a supercell with an antisite pair (112 atoms, 6 defect positions): 93 s on 16 vCPUs (AMD EPYC).", "r²SCAN relaxation in a fixed cell, 7 runs (112 atoms, 8 k-points): from 31 s (4 steps) to 58 s (5 steps) on 16 vCPUs (AMD EPYC), summing to 4.6 min.", "r²SCAN single point, 14 runs (112 atoms): from 34 s (16 k-points) to 79 s (8 k-points, spin-polarised) on 16 vCPUs (AMD EPYC), summing to 13 min.", "r²SCAN single point, 2 runs (14 atoms): 9 s (64 k-points) and 12 s (128 k-points) on 4 vCPUs (AMD EPYC).", "Together these used 5.2 vCPU-hours.", "Its runs, timed or not, include those on the perfect crystal."]}}